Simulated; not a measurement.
{"reaction": "AsH2(OH) → AsH2 + OH", "what": "Loss of OH from hydroxyarsine as a radical, in the gas", "ligands": {"OH": "hydroxo"}, "about": "Each species is calculated as one uncharged molecule in vacuum, in its lowest form found, whatever its form in a real solid, liquid or vapour. Molecules are chosen to fill series, and some have never been made.", "series": ["Loss of OH from MH2(OH) as a radical, in the gas", "Loss of X from AsH2X as a radical, in the gas", "Loss of OH from As(OH)Z2 as a radical, in the gas"], "method": {"program": "Our DFT code, in Gaussian basis sets, with all electrons and scalar relativity (X2C).", "structures": "Shapes, conformers and spins were searched with the learned potential OrbMol-v2. The lowest few of each spin were then relaxed in PBE0-D3(BJ), which also gave the harmonic vibrations. That used x2c-TZVPPall on C and H, and the energies' basis on other atoms.", "energies": "Single points on those structures, each with a search for lower electronic states, in x2c-TZVPPall (quadruple zeta from K on) with added diffuse functions, and with no counterpoise correction. Open shells are unrestricted, and so is a singlet where that lowers it. Each species has the spin that is lowest in ωB97M-V, which is the main method. ωB97M(2) is a double hybrid.", "CCSD(T)": "On restricted Hartree–Fock orbitals, in x2c-TZVPPall, plus MP2's change on going to x2c-QZVPPall with added diffuse functions. Hf to Hg instead have cc-pwCVTZ-PP and cc-pwCVQZ-PP, with core potentials. The valence is correlated, with any shells just under it, and the rest is frozen. It isn't extrapolated to a complete basis.", "ωB97M-V in PySCF": "A repeat in a second code, PySCF, on the same structures, in def2-TZVPPD, which has core potentials beyond Kr and otherwise no relativity.", "thermal_terms": "An ideal gas at 1 bar, of rigid rotors with PBE0-D3(BJ)'s unscaled harmonic vibrations. The entropy of modes under about 100 cm⁻¹ is damped by Grimme's formula. Only one conformer counts, so entropies and free energies of floppy molecules are rough. All the methods share these terms, and the spin–orbit shift.", "charges_and_bond_orders": "Intrinsic charges and spin populations come from our DFT code's own form of intrinsic atomic orbitals, and bond orders are Wiberg–Mayer indices in similar orbitals.", "spin_orbit_coupling": "Only degenerate radicals' first-order lowering is counted, from their PBE0 orbitals, or for a free atom from our DFT code's built-in PBE atom."}, "check_against_measurements": "This reaction counts as unchecked, as the check had too few cases like it. On 36 measured main-group bond enthalpies (nearly all to H, halogens or alkyls, and none of them to Ga or In), ωB97M-V is off by a mean of 10 kJ/mol (3.1%), and passes the marks that were set beforehand.", "check_of_the_search": "Of 139 random reactions that were searched again, with 2.5 times the effort and other random starts, 0 of 263 species and 2 of 32 saddles came out over 4 kJ/mol lower. The largest fall in a barrier was 41 kJ/mol (13%). The reaction enthalpies moved by a mean of 0.1 kJ/mol (0.04%). That leaves out 1 whose repeat hadn't ended.", "products_less_reactants": {"enthalpy_at_298_K_kJ_per_mol": {"ωB97M-V": 319.3, "PBE0-D3(BJ)": 313.0, "r²SCAN-D4": 309.1, "ωB97M(2)": 326.9, "CCSD(T)": 317.2, "ωB97M-V in PySCF": 324.5}, "agreement": "The 6 values agree on its sign. They span 18 kJ/mol, or 6% of ωB97M-V's.", "its_parts_kJ_per_mol": {"ωB97M-V electronic energy": 334.6, "spin–orbit shift": -0.8, "PBE0-D3(BJ) zero-point energy": -21.8, "heating to 298 K": 7.4}, "PBE0-D3(BJ)_entropy_at_298_K_J_per_mol_K": 146, "ωB97M-V_Gibbs_energy_at_1_bar_kJ_per_mol": {"298 K": 276, "500 K": 246, "700 K": 216}, "D3(BJ)_dispersion's_part_of_PBE0's_value_kJ_per_mol": 2.8}, "the_broken_bond_in_PBE0-D3(BJ)": {"ligand": "OH", "distances_Å": {"As–O": 1.796}, "bond_order": 0.85, "relaxed_force_constant_N_per_m": 347, "ligand's_intrinsic_charge_e": -0.41, "ligand's_Bader_charge_e": -0.59, "electronic_energy_to_part_the_unrelaxed_fragments_kJ_per_mol": 328, "their_relaxation_afterwards_kJ_per_mol": {"the rest": 0, "the ligand": 0}}, "ceilings_on_the_rate": {"method": "A rough ceiling, as no path was searched: the equilibrium constant, times the rate at which the two products would rejoin if every collision of hard spheres 5 Å across did so, and at most kT/h. A barrier to rejoining, a change of spin or the need to line up makes the real rate lower, perhaps by powers of ten. It's the forward rate alone, in the high-pressure limit, so a small molecule at a reactor's pressure can be far slower, and a surface far faster. The rates aren't checked against measurements, and an error of 10 kJ/mol changes one 8-fold at 300 °C. The methods share their entropies, whose error can be tenfold too, and isn't in the spread.", "200 °C": {"log10_of_the_rate_per_s": {"ωB97M-V": -17.6, "PBE0-D3(BJ)": -16.9, "r²SCAN-D4": -16.5, "ωB97M(2)": -18.4, "CCSD(T)": -17.3}, "spread_across_methods_in_powers_of_ten": 2.0, "in_ωB97M-V": {"set_by": "the products' parting", "ΔH_kJ_per_mol": 320, "log10_of_the_prefactor_of_exp(−ΔH/RT)_per_s": 17.8}}, "300 °C": {"log10_of_the_rate_per_s": {"ωB97M-V": -11.5, "PBE0-D3(BJ)": -10.9, "r²SCAN-D4": -10.5, "ωB97M(2)": -12.1, "CCSD(T)": -11.3}, "spread_across_methods_in_powers_of_ten": 1.6, "in_ωB97M-V": {"set_by": "the products' parting", "ΔH_kJ_per_mol": 320, "log10_of_the_prefactor_of_exp(−ΔH/RT)_per_s": 17.7}}, "400 °C": {"log10_of_the_rate_per_s": {"ωB97M-V": -7.2, "PBE0-D3(BJ)": -6.7, "r²SCAN-D4": -6.4, "ωB97M(2)": -7.7, "CCSD(T)": -7.0}, "spread_across_methods_in_powers_of_ten": 1.4, "in_ωB97M-V": {"set_by": "the products' parting", "ΔH_kJ_per_mol": 320, "log10_of_the_prefactor_of_exp(−ΔH/RT)_per_s": 17.7}}}, "species": [{"species": "AsH2(OH)", "name": "hydroxyarsine", "formula": "H3AsO", "spin": "singlet", "starts_relaxed": {"by the learned potential": 24, "by DFT, until clearly higher": 4}, "in_PBE0-D3(BJ)": {"bonds_to_the_centre": [{"ligand": "H", "count": 2, "distances_Å": {"As–H": 1.532}, "bond_order": 0.96, "relaxed_force_constant_N_per_m": 265, "ligand's_intrinsic_charge_e": -0.05}, {"ligand": "OH", "count": 1, "distances_Å": {"As–O": 1.796}, "bond_order": 0.85, "relaxed_force_constant_N_per_m": 347, "ligand's_intrinsic_charge_e": -0.41}], "angles_degrees": {"H–As–H": [90], "H–As–O": [99]}, "centre's_charge_e": {"intrinsic": 0.51, "Bader": 1.19}, "dipole_moment_D": 1.63, "highest_filled_level_eV": -7.93, "orbital_gap_eV": 7.05, "zero_point_energy_kJ_per_mol": 76.5, "entropy_at_298_K_J_per_mol_K": 263, "strongest_harmonic_infrared_bands_[cm⁻¹,km/mol]": [[318, 90], [661, 109], [2129, 145], [2137, 164], [3897, 69]], "atoms_Å": "As 0.000 0.000 0.000; H 1.164 -0.308 0.947; H 0.456 1.458 -0.107; O 0.722 -0.620 -1.522; H 1.626 -0.321 -1.636"}}, {"species": "AsH2", "name": "arsenic dihydride", "formula": "H2As", "spin": "doublet", "⟨S²⟩_in_ωB97M-V": 0.753, "starts_relaxed": {"by the learned potential": 8, "by DFT, until clearly higher": 3}, "in_PBE0-D3(BJ)": {"bonds_to_the_centre": [{"ligand": "H", "count": 2, "distances_Å": {"As–H": 1.523}, "bond_order": 1.0, "relaxed_force_constant_N_per_m": 280, "ligand's_intrinsic_charge_e": -0.01}], "angles_degrees": {"H–As–H": [91]}, "centre's_charge_e": {"intrinsic": 0.02, "Bader": 0.55}, "centre's_intrinsic_spin_population": 1.05, "dipole_moment_D": 0.19, "highest_filled_level_eV": -6.86, "orbital_gap_eV": 3.76, "zero_point_energy_kJ_per_mol": 32.2, "entropy_at_298_K_J_per_mol_K": 225, "strongest_harmonic_infrared_bands_[cm⁻¹,km/mol]": [[1001, 18], [2181, 99], [2194, 110]], "atoms_Å": "As 0.000 0.000 0.000; H -0.343 -0.314 1.450; H 1.233 -0.890 0.081"}}, {"species": "OH", "name": "hydroxyl radical", "formula": "HO", "smiles": "[OH]", "spin": "doublet", "⟨S²⟩_in_ωB97M-V": 0.753}], "run_times": ["search over shapes, conformers and spins, with the learned potential OrbMol-v2, 3 runs (2 to 5 atoms): 10 to 20 s each on 4 vCPUs (AMD EPYC, Intel Xeon).", "PBE0-D3(BJ) relaxations and vibrations, in our DFT code, 3 runs (2 to 5 atoms): 5 to 62 s each on 4 vCPUs (AMD EPYC).", "single points in four functionals, with PBE0's charges and bond orders, in our DFT code, 3 runs (2 to 5 atoms): 8 to 36 s each on 4 vCPUs (AMD EPYC).", "CCSD(T) in a triple-zeta basis, and MP2 in a quadruple-zeta one, in our DFT code, 3 runs (2 to 5 atoms): 3 to 6 s each on 4 vCPUs (AMD EPYC).", "PBE0-D3(BJ) single points of the two unrelaxed fragments, in our DFT code (3 atoms): 7 s on 4 vCPUs (AMD EPYC)."]}